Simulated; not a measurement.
{"formula": "Mg3As2", "space_group": "Ia-3", "property": "point defect", "of": {"defect": "Yb on Mg's site"}, "method": {"name": "r²SCAN supercell at one k-point, searched from several starting structures in PBEsol, corrected for its size, and set against HSE06's band edges", "program": "VASP 6.6.1, with our DFT code for the band edges and the permittivity, and pydefect 0.10.1 for the correction", "known_error": "Levels of a 4f shell weren't checked against measurement, but in r²SCAN Eu's lay 1.1 and 2.9 eV nearer the valence band, in two crystals, than an empirical model of spectra puts them; formation energies were 0.5 eV off for Schottky and Frenkel pairs, nearly all in halides, and a like calculation of neutral oxygen vacancies was 0.8 eV off."}, "notes": ["An electron that might trap itself beside it wasn't sought. Only the nearest neighbours are listed, so longer bonds may be left out.", "The remaining notes are on the crystal's structure and ground state.", "The gap in r²SCAN is typically 20 to 30% too narrow, by our tests."], "caution": "Some of these results are doubtful; see the notes after them.", "structure": {"cell": {"a": 12.362}, "sites": [["Mg", "48e", 0.105, 0.1357, 0.6295], ["As", "8a", 0, 0, 0], ["As", "24d", 0.2722, 0, 0.25]], "relaxed_in": "r²SCAN", "starting_structure": "a calculated one from the Materials Project"}, "values": {"stable_charges": null, "transition_levels": null, "formation_energy_with_fermi_level_at_valence_band_top_eV": null, "formation_energy_with_fermi_level_in_mid_gap_eV": null}, "ground_state": {"method": "r²SCAN", "program": "our DFT code", "energy_above_hull_meV_per_atom": 0, "magnetic_order": "none"}, "notes_on_the_results": {"notes": ["Charges from +2 to −2 were calculated, in a supercell of 80 atoms whose images lie 12.4 Å apart. There, at one mean-value k-point, away from Γ, VASP relaxed 15 defect structures with PBEsol, and then, with r²SCAN, the best at each charge that the defect held. A relaxation stops, often at its first step in the second functional, once it is predicted to gain under 4 meV more in the first or 8 meV in the second, and that gain is counted. One that runs out of steps may have up to 50 meV left. The size correction (after Kumagai and Oba) uses a static permittivity of 11.7.", "The band edges are HSE06's, by our DFT code, 2.1 eV apart. Aligned by the mean electrostatic potential, HSE06's valence-band top lies 0.24 eV below r²SCAN's, and its conduction-band bottom 0.03 eV below r²SCAN's, whose gap is 1.85 eV with the supercell's settings. Unless it is said below, a deep level stays put while those edges move, so its depth changes by that edge's shift.", "The defect's levels aren't settled, since at a charge of +2, +1 and −2 a run didn't finish or didn't settle.", "The study goes on without counting those runs of the defect, so none of the numbers below is settled. That leaves no calculated state at a charge of +2 and −2, though one there may be stable. It may lie far lower, so any formation energy below may be far too high, and any charge beyond those that were calculated is a guess. As the Fermi level rises through the gap, the defect's charge goes from +1 to 0. (+1/0) lies 1.84 eV above the valence-band top and 0.21 eV below the conduction-band bottom: its hole traps itself on a single Yb (one with 4 As neighbours). That comes from the closed shell's own orbital, counted from the band edge, which avoids the self-interaction that spreads such a carrier. This level moves with that edge, so HSE06's shift is no part of its depth.", "At a charge of 0, it has 4 As at 2.75 to 2.80 Å, where Mg had 4 As at 2.61 to 2.71 Å. At a charge of +1 the defect has the trapped hole. 100% of its orbital is on one Yb. The Yb's 4 bonds to As, of 2.75 to 2.80 Å, change by between −0.01 and +0.01 Å.", "Formation energy, not settled: 0.15 eV with the Fermi level in mid-gap (−0.87 eV at the valence-band top and 0.97 eV at the conduction-band bottom), under the conditions of growth that favour the defect most, with chemical potentials, counted from the elements at 0 K, of −1.61 eV for Yb and 0.00 eV for Mg, in equilibrium with solid YbMg₂As₂ (structure by analogy). Where the energy is below zero, the defect would form until it had moved the Fermi level.", "At a charge of +1 the defect can capture an electron from the conduction-band bottom, which frees 0.21 eV. Its luminescence isn't settled, since its levels aren't, so these numbers are only for information. The atoms then move, by 1.0 amu^½ Å in mass-weighted distance, and give 0.12 eV to phonons, so the emission peaks at 0.09 eV. Of that relaxation, 0.08 eV is the correction for the cell's size, mostly for the ions' polarisation beyond it. The motion and its forces are only those within the cell. They relax too little within the cell for the phonons' energy to be told from noise, but by a classical estimate the band is 0.19 eV wide at half its height at 300 K. As it came, that energy is 35 meV, for a Huang–Rhys factor of 3.5, which is only for information. The two states' parabolas cross 0.02 eV up, which is the classical barrier to capture without light. Any error in HSE06's gap passes into these energies.", "At a charge of +2, +1, 0 and −2 at least one starting structure didn't settle, or rearranged the whole cell, and is left out. Where Yb has a partly filled d or f shell, its levels are less sure, since r²SCAN misplaces such a shell. Spin–orbit coupling is left out, though it is strong in the f shell of Yb."]}, "run_times": {"this_property": ["Our DFT code, r²SCAN single point (40 atoms, 3×3×3 k-mesh): 24 s on 4 vCPUs (Intel Xeon).", "Our DFT code, HSE06 single point (40 atoms, 2×2×2 k-mesh): 64 s on 32 vCPUs (Intel Xeon).", "Our DFT code, r²SCAN single point with band energies (40 atoms, 3×3×3 k-mesh, bands at 4 k-points): 10 s on 16 vCPUs (Intel Xeon).", "Our DFT code, r²SCAN DFPT Γ-point phonons, permittivity and Born charges with their ground state (40 atoms, 3×3×3 k-mesh, further k-points of its own for the field's response): 2.6 min on 16 vCPUs (AMD EPYC).", "pydefect, finite-size charge corrections, 10 runs: 2 to 4 s each on 4 vCPUs, summing to 23 s.", "Its runs, timed or not, include those on the perfect crystal, and any on an element, but not those behind its hull of competing phases."]}}